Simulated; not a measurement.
{"material": "Si₀.₂₅Ge₀.₇₅/Si on Si(001)", "family": "junctions of silicon, germanium and tin", "design": {"substrate": "Si", "face": "001", "first": "Si0.25Ge0.75", "second": "Si"}, "junction": "Si₀.₂₅Ge₀.₇₅/Si on Si(001)", "substrate": "Si", "face": "001", "method": "VASP. Each layer is strained to the substrate's lattice and relaxed in r²SCAN+rVV10. Its band edges are HSE06's, plus the shift that spin–orbit coupling gives the valence edge in r²SCAN. A superlattice of the two, relaxed in r²SCAN, lines them up. An alloy's conduction edge is the centre of its lowest unfolded valley. Its valence edge comes from the centre of its cell's three top levels, split again by the standard three-band formula, with its parents' calculated splitting under this strain and the cell's own strength of spin–orbit coupling.", "check_against_measurements": {"summary": "Against 19 measured junctions on (001), the barrier for holes missed by 0.10 eV on average, which passed narrowly. Most were measured by only one laboratory each, 17 have pure silicon as one side, and only three differ in tin, by up to 10%. The four barriers for electrons all join silicon to alloys with at most 35% germanium, so those in germanium-rich or tin alloys are unchecked, as are junctions of germanium with its tin alloys, the (110) face and the gaps.", "properties": {"barrier for holes": {"bar": "met", "least_change_taken_as_resolved": "0.2 eV"}, "barrier for electrons": {"bar": "missed, with only four measured junctions against the six needed, though those were 0.05 eV off on average", "least_change_taken_as_resolved": "0.2 eV"}}}, "limits": "The atoms are at rest and the interfaces abrupt. Each layer is taken as coherent and uniform, whether or not it could be grown so. This method's gaps are mostly too small, by up to about 0.3 eV in cubic III–V compounds, 0.5 in cubic II–VI ones and 0.9 in ZnO, so it can close a narrow gap that is really open. Against the centre of the top levels in cells of 256 atoms, in r²SCAN without spin–orbit coupling, an alloy's valence edge was mostly within 0.04 eV, but up to 0.12 too low in alloys of very unlike anions, whose highest, partly localised level lay up to 0.18 above it. The small cell also mixes the valleys, so the conduction edge can lie 0.3 eV above the cell's lowest level, and is then uncertain by about 0.1.", "definition": "A barrier is the step in energy that a carrier meets in passing from the first layer into the second, as the mean of the superlattice's two interfaces. For electrons it is the second layer's conduction edge less the first's, and for holes the first layer's valence edge less the second's.", "barriers_eV": {"HSE06": {"electrons": -0.272, "holes": 0.723}, "HSE06 with spin–orbit coupling": {"electrons": -0.272, "holes": 0.786}}, "alignment_as_calculated": "of type II, with electrons in the second layer and holes in the first, whose edges lie 0.34 eV apart", "first_layer": {"material": "Si0.25Ge0.75", "cell": "one special quasirandom structure of 32 atoms", "unstrained_a_by_Vegards_law_A": 5.596, "mean_strain_in_plane_percent": -2.93, "strain_along_growth_axis_percent": 1.95, "mean_tensile_stress_in_plane_GPa": -4.8, "mean_bond_lengths_A": {"Ge–Ge": 2.411, "Si–Ge": 2.374, "Si–Si": 2.339}, "band_gap_eV": {"HSE06": 0.687, "HSE06 with spin–orbit coupling": 0.608}, "HSE06_valleys_above_conduction_edge_eV": {"Δ": [0.0, 0.0, 0.44], "X": [0.15, 0.14, 0.52], "L": [0.36, 0.37, 0.36, 0.37], "Γ": [1.23]}, "splitting_of_top_two_valence_bands_from_its_parents_under_this_strain_eV": 0.127, "small_cells_own_highest_level_above_the_valence_edge_eV": -0.001, "structure_before_relaxing": {"cell_A": [[7.682, 0.0, 0.0], [0.0, 7.682, 0.0], [0.0, 0.0, 11.509]], "symbols": ["Ge", "Ge", "Ge", "Ge", "Si", "Ge", "Ge", "Ge", "Ge", "Ge", "Ge", "Ge", "Si", "Si", "Ge", "Ge", "Ge", "Ge", "Ge", "Si", "Ge", "Ge", "Ge", "Ge", "Ge", "Ge", "Si", "Ge", "Si", "Ge", "Si", "Si"], "positions_A": [[0.0, 0.0, 0.719], [1.92, 0.0, 2.158], [1.92, 1.92, 3.597], [0.0, 1.92, 5.035], [0.0, 0.0, 6.474], [1.92, 0.0, 7.913], [1.92, 1.92, 9.351], [0.0, 1.92, 10.79], [0.0, 3.841, 0.719], [1.92, 3.841, 2.158], [1.92, 5.762, 3.597], [0.0, 5.762, 5.035], [0.0, 3.841, 6.474], [1.92, 3.841, 7.913], [1.92, 5.762, 9.351], [0.0, 5.762, 10.79], [3.841, 0.0, 0.719], [5.762, 0.0, 2.158], [5.762, 1.92, 3.597], [3.841, 1.92, 5.035], [3.841, 0.0, 6.474], [5.762, 0.0, 7.913], [5.762, 1.92, 9.351], [3.841, 1.92, 10.79], [3.841, 3.841, 0.719], [5.762, 3.841, 2.158], [5.762, 5.762, 3.597], [3.841, 5.762, 5.035], [3.841, 3.841, 6.474], [5.762, 3.841, 7.913], [5.762, 5.762, 9.351], [3.841, 5.762, 10.79]]}, "structure_after_relaxing": {"cell_A": [[7.682, 0.0, 0.0], [0.0, 7.682, 0.0], [0.0, 0.0, 11.411]], "symbols": ["Ge", "Ge", "Ge", "Ge", "Si", "Ge", "Ge", "Ge", "Ge", "Ge", "Ge", "Ge", "Si", "Si", "Ge", "Ge", "Ge", "Ge", "Ge", "Si", "Ge", "Ge", "Ge", "Ge", "Ge", "Ge", "Si", "Ge", "Si", "Ge", "Si", "Si"], "positions_A": [[-0.003, -0.003, 0.714], [1.929, -0.002, 2.145], [1.946, 1.925, 3.602], [-0.001, 1.924, 5.05], [-0.009, -0.013, 6.425], [1.902, -0.006, 7.817], [1.918, 1.951, 9.229], [0.001, 1.928, 10.69], [-0.007, 3.845, 0.718], [1.924, 3.844, 2.139], [1.915, 5.759, 3.582], [-0.024, 5.757, 5.019], [0.015, 3.854, 6.445], [1.927, 3.848, 7.796], [1.948, 5.731, 9.248], [-0.021, 5.755, 10.663], [3.846, -0.034, 0.686], [5.754, -0.025, 2.174], [5.736, 1.929, 3.606], [3.843, 1.949, 5.025], [3.849, 0.016, 6.395], [5.779, -0.03, 7.846], [5.764, 1.924, 9.252], [3.841, 1.924, 10.687], [3.85, 3.875, 0.692], [5.759, 3.867, 2.168], [5.766, 5.754, 3.587], [3.863, 5.73, 4.994], [3.824, 3.826, 6.419], [5.754, 3.868, 7.824], [5.736, 5.755, 9.27], [3.862, 5.757, 10.66]]}}, "second_layer": {"material": "Si", "cell": "four atoms", "unstrained_a_by_Vegards_law_A": 5.432, "mean_strain_in_plane_percent": 0.0, "strain_along_growth_axis_percent": 0.0, "mean_tensile_stress_in_plane_GPa": 0.0, "mean_bond_lengths_A": {"Si–Si": 2.352}, "band_gap_eV": {"HSE06": 1.138, "HSE06 with spin–orbit coupling": 1.123}, "HSE06_valleys_above_conduction_edge_eV": {"Δ": [-0.0, -0.0, 0.0], "X": [0.15, 0.15, 0.15], "L": [1.1, 1.1, 1.1, 1.1], "Γ": [2.18]}, "r2SCAN_splitting_of_top_two_valence_bands_eV": 0.0, "structure_before_relaxing": {"cell_A": [[3.841, 0.0, 0.0], [0.0, 3.841, 0.0], [0.0, 0.0, 5.432]], "symbols": ["Si", "Si", "Si", "Si"], "positions_A": [[0.0, 0.0, 0.679], [1.92, 0.0, 2.037], [1.92, 1.92, 3.395], [0.0, 1.92, 4.753]]}, "structure_after_relaxing": {"cell_A": [[3.841, 0.0, 0.0], [0.0, 3.841, 0.0], [0.0, 0.0, 5.432]], "symbols": ["Si", "Si", "Si", "Si"], "positions_A": [[0.0, 0.0, 0.679], [1.92, 0.0, 2.037], [1.92, 1.92, 3.395], [0.0, 1.92, 4.753]]}}, "superlattice_before_relaxing": {"cell_A": [[7.682, 0.0, 0.0], [0.0, 7.682, 0.0], [0.0, 0.0, 33.412]], "symbols": ["Ge", "Ge", "Ge", "Ge", "Si", "Ge", "Ge", "Ge", "Ge", "Ge", "Ge", "Ge", "Si", "Si", "Ge", "Ge", "Ge", "Ge", "Ge", "Si", "Ge", "Ge", "Ge", "Ge", "Ge", "Ge", "Si", "Ge", "Si", "Ge", "Si", "Si", "Ge", "Ge", "Ge", "Ge", "Ge", "Ge", "Ge", "Ge", "Ge", "Ge", "Ge", "Si", "Ge", "Ge", "Si", "Ge", "Si", "Si", "Si", "Si", "Si", "Si", "Si", "Si", "Si", "Si", "Si", "Si", "Si", "Si", "Si", "Si", "Si", "Si", "Si", "Si", "Si", "Si", "Si", "Si", "Si", "Si", "Si", "Si", "Si", "Si", "Si", "Si", "Si", "Si", "Si", "Si", "Si", "Si", "Si", "Si", "Si", "Si", "Si", "Si", "Si", "Si", "Si", "Si"], "positions_A": [[7.679, 7.679, 0.714], [1.929, 7.68, 2.145], [1.946, 1.925, 3.602], [7.681, 1.924, 5.05], [7.673, 7.669, 6.425], [1.902, 7.676, 7.817], [1.918, 1.951, 9.229], [0.001, 1.928, 10.69], [7.675, 3.845, 0.718], [1.924, 3.844, 2.139], [1.915, 5.759, 3.582], [7.658, 5.757, 5.019], [0.015, 3.854, 6.445], [1.927, 3.848, 7.796], [1.948, 5.731, 9.248], [7.661, 5.755, 10.663], [3.846, 7.648, 0.686], [5.754, 7.657, 2.174], [5.736, 1.929, 3.606], [3.843, 1.949, 5.025], [3.849, 0.016, 6.395], [5.779, 7.652, 7.846], [5.764, 1.924, 9.252], [3.841, 1.924, 10.687], [3.85, 3.875, 0.692], [5.759, 3.867, 2.168], [5.766, 5.754, 3.587], [3.863, 5.73, 4.994], [3.824, 3.826, 6.419], [5.754, 3.868, 7.824], [5.736, 5.755, 9.27], [3.862, 5.757, 10.66], [7.679, 7.679, 12.124], [1.929, 7.68, 13.556], [1.946, 1.925, 15.012], [7.681, 1.924, 16.461], [7.675, 3.845, 12.129], [1.924, 3.844, 13.55], [1.915, 5.759, 14.993], [7.658, 5.757, 16.43], [3.846, 7.648, 12.096], [5.754, 7.657, 13.585], [5.736, 1.929, 15.017], [3.843, 1.949, 16.436], [3.85, 3.875, 12.103], [5.759, 3.867, 13.578], [5.766, 5.754, 14.998], [3.863, 5.73, 16.405], [0.0, 0.0, 17.795], [1.92, 0.0, 19.153], [1.92, 1.92, 20.511], [0.0, 1.92, 21.869], [0.0, 0.0, 23.227], [1.92, 0.0, 24.585], [1.92, 1.92, 25.943], [0.0, 1.92, 27.301], [0.0, 0.0, 28.659], [1.92, 0.0, 30.017], [1.92, 1.92, 31.375], [0.0, 1.92, 32.733], [0.0, 3.841, 17.795], [1.92, 3.841, 19.153], [1.92, 5.762, 20.511], [0.0, 5.762, 21.869], [0.0, 3.841, 23.227], [1.92, 3.841, 24.585], [1.92, 5.762, 25.943], [0.0, 5.762, 27.301], [0.0, 3.841, 28.659], [1.92, 3.841, 30.017], [1.92, 5.762, 31.375], [0.0, 5.762, 32.733], [3.841, 0.0, 17.795], [5.762, 0.0, 19.153], [5.762, 1.92, 20.511], [3.841, 1.92, 21.869], [3.841, 0.0, 23.227], [5.762, 0.0, 24.585], [5.762, 1.92, 25.943], [3.841, 1.92, 27.301], [3.841, 0.0, 28.659], [5.762, 0.0, 30.017], [5.762, 1.92, 31.375], [3.841, 1.92, 32.733], [3.841, 3.841, 17.795], [5.762, 3.841, 19.153], [5.762, 5.762, 20.511], [3.841, 5.762, 21.869], [3.841, 3.841, 23.227], [5.762, 3.841, 24.585], [5.762, 5.762, 25.943], [3.841, 5.762, 27.301], [3.841, 3.841, 28.659], [5.762, 3.841, 30.017], [5.762, 5.762, 31.375], [3.841, 5.762, 32.733]]}, "superlattice_after_relaxing": {"cell_A": [[7.682, 0.0, 0.0], [0.0, 7.682, 0.0], [0.0, 0.0, 33.412]], "symbols": ["Ge", "Ge", "Ge", "Ge", "Si", "Ge", "Ge", "Ge", "Ge", "Ge", "Ge", "Ge", "Si", "Si", "Ge", "Ge", "Ge", "Ge", "Ge", "Si", "Ge", "Ge", "Ge", "Ge", "Ge", "Ge", "Si", "Ge", "Si", "Ge", "Si", "Si", "Ge", "Ge", "Ge", "Ge", "Ge", "Ge", "Ge", "Ge", "Ge", "Ge", "Ge", "Si", "Ge", "Ge", "Si", "Ge", "Si", "Si", "Si", "Si", "Si", "Si", "Si", "Si", "Si", "Si", "Si", "Si", "Si", "Si", "Si", "Si", "Si", "Si", "Si", "Si", "Si", "Si", "Si", "Si", "Si", "Si", "Si", "Si", "Si", "Si", "Si", "Si", "Si", "Si", "Si", "Si", "Si", "Si", "Si", "Si", "Si", "Si", "Si", "Si", "Si", "Si", "Si", "Si"], "positions_A": [[7.674, 7.687, 0.708], [1.924, 7.694, 2.148], [1.939, 1.926, 3.614], [7.68, 1.925, 5.063], [7.673, 7.664, 6.425], [1.902, 7.674, 7.814], [1.917, 1.953, 9.224], [0.001, 1.93, 10.69], [7.676, 3.837, 0.688], [1.916, 3.831, 2.136], [1.914, 5.757, 3.568], [7.659, 5.755, 5.014], [0.016, 3.857, 6.446], [1.928, 3.848, 7.792], [1.948, 5.728, 9.245], [7.66, 5.75, 10.662], [3.85, 7.681, 0.7], [5.759, 7.663, 2.182], [5.743, 1.933, 3.612], [3.844, 1.951, 5.025], [3.849, 0.014, 6.39], [5.779, 7.648, 7.844], [5.765, 1.924, 9.248], [3.84, 1.924, 10.682], [3.847, 3.843, 0.695], [5.766, 3.861, 2.159], [5.767, 5.75, 3.58], [3.863, 5.726, 4.985], [3.824, 3.826, 6.415], [5.753, 3.87, 7.82], [5.737, 5.753, 9.268], [3.863, 5.755, 10.652], [7.68, 7.676, 12.119], [1.931, 7.675, 13.549], [1.956, 1.919, 15.003], [7.684, 1.919, 16.431], [7.673, 3.845, 12.14], [1.933, 3.848, 13.555], [1.921, 5.763, 15.002], [7.653, 5.764, 16.425], [3.845, 7.643, 12.086], [5.752, 7.655, 13.571], [5.727, 1.917, 15.011], [3.841, 1.918, 16.445], [3.852, 3.877, 12.098], [5.75, 3.868, 13.588], [5.76, 5.766, 14.998], [3.869, 5.764, 16.427], [-0.004, -0.0, 17.83], [1.924, -0.0, 19.166], [1.92, 1.922, 20.522], [0.003, 1.921, 21.882], [0.001, -0.001, 23.233], [1.92, -0.0, 24.589], [1.92, 1.921, 25.942], [0.0, 1.922, 27.297], [0.001, 0.001, 28.651], [1.921, 0.002, 30.007], [1.922, 1.919, 31.369], [-0.008, 1.916, 32.708], [-0.004, 3.842, 17.827], [1.924, 3.842, 19.164], [1.925, 5.762, 20.522], [-0.0, 5.762, 21.873], [0.001, 3.843, 23.233], [1.92, 3.843, 24.589], [1.92, 5.762, 25.944], [0.001, 5.762, 27.298], [0.001, 3.841, 28.653], [1.92, 3.84, 30.012], [1.919, 5.765, 31.364], [-0.001, 5.767, 32.715], [3.845, 0.021, 17.813], [5.758, 0.007, 19.175], [5.762, 1.921, 20.534], [3.838, 1.921, 21.882], [3.84, 0.001, 23.236], [5.762, 0.0, 24.589], [5.762, 1.921, 25.943], [3.841, 1.922, 27.297], [3.84, 0.0, 28.65], [5.761, -0.001, 30.002], [5.76, 1.919, 31.354], [3.849, 1.92, 32.713], [3.846, 3.82, 17.81], [5.758, 3.835, 19.174], [5.757, 5.762, 20.522], [3.841, 5.762, 21.882], [3.84, 3.842, 23.236], [5.762, 3.842, 24.588], [5.762, 5.762, 25.944], [3.84, 5.761, 27.298], [3.84, 3.842, 28.654], [5.762, 3.843, 30.005], [5.763, 5.764, 31.361], [3.842, 5.763, 32.708]]}, "run_times": ["r²SCAN+rVV10 relaxation of a strained layer in VASP, 2 runs (4 to 32 atoms): 43 to 2,574 s each on 16 vCPUs (AMD EPYC).", "r²SCAN and HSE06 levels of a strained layer in VASP, 2 runs (4 to 32 atoms): 32 to 2,176 s each on 16 vCPUs (AMD EPYC, Intel Xeon).", "r²SCAN levels of a strained layer, without and with spin–orbit coupling, in VASP, 2 runs (4 to 32 atoms): 29 to 1,353 s each on 16 vCPUs (AMD EPYC, Intel Xeon).", "r²SCAN relaxation of the superlattice in VASP (96 atoms): 655 s on 60 vCPUs (AMD EPYC)."]}